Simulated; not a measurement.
{"formula": "Ti6ZnIn3", "space_group": "P2_1/m", "property": "orbital make-up of the electronic states", "method": {"name": "r²SCAN, with Löwdin's projections of the states", "program": "our DFT code", "known_error": "In our tests on 61 crystals, our DFT code and VASP agreed within 0.05 eV on a centre and 1 point on a share nine times in ten, but another choice of orbitals often changes a share by 10 to 60% of itself, and typically moves a centre by 0.1 eV, or by 0.3 for an early metal's d and 0.7 for a metal's p."}, "notes": ["Our DFT code projects the states on free atoms' orbitals, made orthogonal by Löwdin's method, and our own script averages over energy, so counts and shares are approximate.", "A shell's centre is the mean energy of the middle 80% of its filled states, over all its element's atoms, and its marks are the means around their 10% and 90% points. Its count includes its share of the bonds, so a formally empty shell has one too.", "In our tests against measurement (in arXiv:1505.05245 and arXiv:2007.11150), r²SCAN put the d states of Zn and Cd 1.6 to 3.2 eV too high.", "Energies are from the Fermi level, and states are counted down to −17 eV. A shell may have gaps between its marks, so its centre is a mean and needn't be a level. Weight in a distant band can pull a mark far out, and the centre too.", "Densities of states are of both spins, and are converged to about 5%, except beside narrow peaks and in dips. Those at the Fermi level are averaged over about 0.1 eV, so beside a steep edge they take in its tail.", "The rest of the states lies in shells that aren't named, such as most elements' outer s, or in no orbital, as between the atoms. Most metals' empty p shells aren't projected on, so their neighbours' counts and shares take in part of that weight.", "These states are calculated without spin–orbit coupling, which would split In 5p.", "The remaining notes are on the crystal's structure and ground state.", "r²SCAN can give a metal moments that are too large, or that the real one lacks, and can choose the wrong order."], "structure": {"cell": {"a": 7.99, "b": 4.732, "c": 10.519, "beta": 113.62}, "sites": [["Ti", "2e", 0.063, 0.25, 0.3555], ["Ti", "2e", 0.1531, 0.25, 0.6605], ["Ti", "2e", 0.2412, 0.25, 0.9553], ["Ti", "2e", 0.4589, 0.25, 0.5638], ["Ti", "2e", 0.6871, 0.25, 0.1727], ["Ti", "2e", 0.8742, 0.25, 0.7746], ["Zn", "2e", 0.968, 0.25, 0.0639], ["In", "2e", 0.3621, 0.25, 0.2635], ["In", "2e", 0.5514, 0.25, 0.8714], ["In", "2e", 0.771, 0.25, 0.4715]], "relaxed_in": "r²SCAN", "starting_structure": "a calculated one from the Alexandria database"}, "values": {"filled_shells": {"Ti 3d": {"electrons_per_atom": 3.0, "centre_eV": -1.28, "lower_mark_eV": -3.5, "upper_mark_eV": -0.4}, "Zn 3d": {"electrons_per_atom": 9.9, "centre_eV": -7.32, "lower_mark_eV": -7.5, "upper_mark_eV": -7.1}, "In 5s": {"electrons_per_atom": 1.2, "centre_eV": -6.26, "lower_mark_eV": -8.5, "upper_mark_eV": -3.1}, "In 5p": {"electrons_per_atom": 2.6, "centre_eV": -2.81, "lower_mark_eV": -6.3, "upper_mark_eV": -0.9}}, "states_at_the_fermi_level_per_eV_per_atom": 0.43, "mean_states_per_eV_per_atom_in_ranges_from_the_fermi_level": {"−1.5 to 0 eV": 0.93, "−0.3 to 0 eV": 0.53, "0 to 0.3 eV": 0.62, "0 to 1.5 eV": 0.97}, "shares_at_the_fermi_level_percent": {"Ti 3d": 82, "In 5p": 11, "In 5s": 1, "the rest": 7}, "states_at_the_fermi_level_per_eV_per_atom_of_its_element": {"Ti 3d": 0.59, "Zn 3d": 0.008, "In 5s": 0.011, "In 5p": 0.15}}, "ground_state": {"method": "r²SCAN", "program": "our DFT code", "energy_above_hull_meV_per_atom": 41, "magnetic_order": "antiferromagnetic"}, "notes_on_the_results": {"notes": ["Within 1.5 eV of the Fermi level the density of states, per eV and atom and averaged over about 0.1 eV, is highest (1.46) at −0.80 eV. It stays above half of that from −2.12 to −0.33 eV, which reaches beyond those 1.5 eV. Within 1.5 eV of the Fermi level it is lowest (0.43) at the Fermi level."]}, "run_times": {"this_property": ["Our DFT code, r²SCAN single point with density of states (40 atoms, 96 k-points, 490-point k-mesh for the density of states, spin-polarised): 25 min on 16 vCPUs (Intel Xeon)."]}}